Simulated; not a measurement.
{"formula": "SrAcB12", "space_group": "Fm-3m", "property": "plasma frequency and Fermi velocity", "method": {"name": "r²SCAN", "program": "The DFT code and BoltzTraP2 26.3.1", "known_error": "In our tests on 28 metals, its plasma frequencies missed the measured ones by 13% in the median and were mostly too high, most of all in the magnets Fe and FeSn, at 1.7 and 2.6 times the measured."}, "notes": ["BoltzTraP2 interpolated the bands from 328 irreducible k-points. The sums over the Fermi surface are at 300 K, without spin–orbit coupling. The plasma frequency is Drude's, unscreened. All electrons are taken to have one mean free path λ, which isn't calculated. Correlations that make electrons heavier are left out."], "structure": {"cell": {"a": 8.388}, "sites": [["Sr", "4a", 0, 0, 0], ["Ac", "4b", 0.5, 0.5, 0.5], ["B", "48g", 0.101, 0.25, 0.25]], "relaxed_in": "r²SCAN", "starting_structure": "a calculated one from the Alexandria database"}, "values": {"plasma_frequency_eV": 4.25, "rms_fermi_velocity_1e5_m_per_s": 10.2, "resistivity_times_mean_free_path_1e-16_ohm_m2": 27.9}, "ground_state": {"method": "r²SCAN", "program": "dft", "energy_above_hull_meV_per_atom": 0, "magnetic_order": "none"}, "notes_on_the_results": {"notes": ["On their own k-mesh, these sums have 0.070 states per eV and atom at the Fermi level."]}, "run_times": {"this_property": ["r²SCAN single point with band energies, 2 runs (14 atoms, 7×7×7 k-mesh): 4 s (bands at 29 k-points) and 5 s (bands at 56 k-points) on 4 vCPUs (AMD EPYC).", "r²SCAN single point with band energies, 5 runs (14 atoms, 7×7×7 k-mesh): from 5 s (bands at 145 k-points) to 11 s (bands at 328 k-points) on 16 vCPUs, summing to 36 s.", "BoltzTraP2, band interpolation and Boltzmann transport, 4 runs (14 atoms, 2 bands): from 5 s (145 irreducible k-points) to 7 s (328 irreducible k-points) on 4 vCPUs (AMD EPYC), summing to 25 s.", "Together these used 12 vCPU-minutes."]}}